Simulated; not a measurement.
{"formula": "Na6MnSe4", "space_group": "P6_3mc", "property": "magnetic ordering temperature, exchange couplings and magnons", "method": {"name": "r²SCAN+rVV10 fit to collinear orders' energies, with a classical Monte Carlo", "program": "The DFT code and UppASD 6.0.2", "known_error": "On insulators in our tests, it came within a quarter of the measured ordering temperature for 8 of 17, and was mostly too high."}, "notes": ["These values belong to the calculated collinear order, which may well not be the real one, and another order would have others.", "The couplings are from the energies of collinear orders, with the relaxed crystal held. 10 runs were made, in cells of up to 44 atoms. The k-meshes have 12 to 36 points.", "The model leaves out anisotropy, which can hold a collinear order against a small gain.", "The Curie–Weiss temperature is much rougher than an ordering temperature, and can have the wrong sign where couplings compete.", "A coupling's neighbours are the number of such pairs that an atom of its first site has, on average.", "With the same couplings, quantum spins S would have mean-field and Curie–Weiss temperatures (S + 1)/S times as large as these classical ones.", "For Cr, Mn, Fe and Ni, r²SCAN's couplings are about 1.2 to 2.2 times too strong (judging by Alaei et al., arXiv:2504.15764). Classical spins order too low, which partly hides that in the temperature.", "The remaining notes are on the crystal's structure and ground state.", "Without a U, the gap in r²SCAN+rVV10 of a compound with moments on an open d shell can be several times too narrow.", "r²SCAN+rVV10 can choose the wrong magnetic order, or give one to a crystal that really has none."], "caution": "Some of these results are doubtful; see the notes after them.", "values": {"neel_temperature_K": null, "mean_field_temperature_K": null, "curie_weiss_temperature_K": -11, "model_keeps_the_order": false, "magnon_bandwidth_meV": null, "mean_spins_with_what_they_induce_μB": {"Mn": 5.0}, "chief_couplings": [{"pair": "Mn–Mn", "distance_Å": 6.45, "neighbours": 6, "spins": "half opposed", "J_meV": -0.14}, {"pair": "Mn–Mn", "distance_Å": 7.14, "neighbours": 2, "spins": "opposed", "J_meV": -0.19}, {"pair": "Mn–Mn", "distance_Å": 9.31, "neighbours": 6, "spins": "67% opposed", "J_meV": -0.26}]}, "structure": {"cell": {"a": 9.308, "c": 7.144}, "sites": [["Na", "6c", 0.1476, 0.8524, 0], ["Na", "6c", 0.4702, 0.5298, 0.3298], ["Mn", "2b", "1/3", "2/3", 0.7099], ["Se", "2b", "1/3", "2/3", 0.0635], ["Se", "6c", 0.1849, 0.8151, 0.6011]], "relaxed_in": "r²SCAN+rVV10", "starting_structure": "a measured one from the Crystallography Open Database"}, "ground_state": {"method": "r²SCAN+rVV10", "program": "dft", "energy_above_hull_meV_per_atom": 0, "magnetic_order": "antiferromagnetic"}, "notes_on_the_results": {"notes": ["They are fitted to E = −Σ J e·e over pairs of unit vectors, so a positive J favours parallel spins. There are 3 couplings, out to 9.3 Å, which take in those of longer bonds. The fit misses the energies by 0.05 meV per spin, where those energies span 1.9 meV per spin. So large a misfit could hide weak couplings that matter, so the results are rough.", "All of one atom's couplings add up to: Mn +0.90 meV. In such a sum each counts as positive where it favours this order. In the model, parallel spins lie 1.9 meV per spin above this order, with the structure held.", "Cooled in UppASD, the model ends in a spiral or canted state, 0.13 meV per spin below this order. That gain is 22.6% of the cooled state's energy. In that state the Mn–Mn pairs at 9.31 Å that are parallel in this order have a mean cosine of −0.50, and the Mn–Mn pairs at 9.31 Å that are opposed in this order have a mean cosine of −0.50.", "In a classical Monte Carlo (UppASD) the cooled state orders at 2.4 K, against 4.5 K in mean field. Since that state isn't the collinear order that was calculated, neither of its temperatures is given as a value. The order's stiffness depends on distant couplings, which stand in for all longer ones, so the Monte Carlo's figure is rough."]}, "run_times": {"this_property": ["r²SCAN+rVV10 single point, 9 runs (spin-polarised): from 16 s (22 atoms, 36 k-points) to 32 s (44 atoms, 18 k-points) on 16 vCPUs (AMD EPYC), summing to 3.6 min.", "r²SCAN+rVV10 single point (22 atoms, 36 k-points, spin-polarised): 42 s on 4 vCPUs (AMD EPYC).", "UppASD, classical Heisenberg Monte Carlo temperature scan with the model's ground state (4 spins and 28 couplings per cell, supercells of some thousands of spins): 30 s on 16 vCPUs (Intel Xeon).", "Together these used 68 vCPU-minutes."]}}